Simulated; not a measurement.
{"formula": "Mg2SiO4", "space_group": "Imma", "property": "point defect", "of": {"defect": "Mg on Si's site"}, "method": {"name": "r²SCAN supercell at one k-point, searched from several starting structures in PBEsol, corrected for its size, and set against HSE06's band edges", "program": "VASP 6.6.1, with our DFT code for the band edges and the permittivity, and pydefect 0.10.1 for the correction", "known_error": "This sort of defect wasn't checked systematically, but donors' levels deeper than 0.1 eV were 0.4 eV from measured ones on average, and anion vacancies' 0.6 eV, and localised holes were up to 0.8 eV too deep; formation energies were 0.5 eV off for Schottky and Frenkel pairs, nearly all in halides, and a like calculation of neutral oxygen vacancies was 0.8 eV off."}, "notes": ["Charges from 0 to −2 were calculated, in a supercell of 112 atoms whose images lie 10.0 Å apart. There, at one mean-value k-point, away from Γ, VASP relaxed seven defect structures with PBEsol, and then, with r²SCAN, the best at each charge that the defect held. A relaxation stops, often at its first step in the second functional, once it is predicted to gain under 4 meV more in the first or 8 meV in the second, and that gain is counted. One that runs out of steps may have up to 50 meV left. The size correction (after Kumagai and Oba) uses a static permittivity of 7.4 to 7.9 by axis.", "The remaining notes are on the crystal's structure and ground state.", "The measured crystal that matches it was made under high pressure, and may be only metastable at normal pressure.", "A real form can lie above another if it is made at high pressure or temperature. DFT can also misrank two forms, as r²SCAN puts rutile above anatase, and hcp Co above bcc.", "The gap in r²SCAN is typically 20 to 30% too narrow, by our tests."], "caution": "Some of these results are doubtful; see the notes after them.", "structure": {"cell": {"a": 5.7, "b": 11.439, "c": 8.248}, "sites": [["Mg", "4a", 0, 0, 0], ["Mg", "4e", 0, 0.25, 0.0289], ["Mg", "8g", 0.25, 0.6275, 0.25], ["Si", "8h", 0, 0.1198, 0.3831], ["O", "4e", 0, 0.25, 0.2828], ["O", "4e", 0, 0.25, 0.7826], ["O", "8h", 0, 0.0098, 0.2553], ["O", "16j", 0.239, 0.1227, 0.4926]], "relaxed_in": "r²SCAN", "starting_structure": "a measured one from the Crystallography Open Database"}, "values": {"host_band_gap_eV": 6.63, "stable_charges": [0, -1, -2], "further_charges_may_be_stable": true, "transition_levels": [{"charges": "0/-1", "above_valence_band_eV": null, "below_conduction_band_eV": null}, {"charges": "-1/-2", "above_valence_band_eV": 2.84, "below_conduction_band_eV": 3.79, "kind": "hole localised at the defect"}], "formation_energy_with_fermi_level_at_valence_band_top_eV": {"0": null, "-1": 5.08, "-2": 7.92}, "formation_energy_with_fermi_level_in_mid_gap_eV": 1.29, "growth_for_these_energies": {"favours_the_defect": "most", "chemical_potentials_from_elements_at_0_K_eV": {"Mg": -4.8, "Si": -6.89}, "in_equilibrium_with": ["the phases into which the crystal would decompose, in its place", "solid Mg₁₄Si₅O₂₄", "solid Mg₃₂Si₁₆O₆₃(O₂)"]}, "opposite_growth": {"chemical_potentials_from_elements_at_0_K_eV": {"Mg": -2.67, "Si": -2.63}, "in_equilibrium_with": ["the phases into which the crystal would decompose, in its place", "solid MgSiO₃ from the Materials Project", "solid Mg₃₂Si₁₆O₆₃"], "adds_to_formation_energy_eV": 2.13}, "unpaired_electrons": {"-1": 1, "-2": 0}, "capture_of_a_carrier": {"charge_before": -1, "captures": "electron", "zero_phonon_line_eV": 3.79, "relaxation_energy_eV": 1.35, "mean_phonon_energy_meV": 72, "huang_rhys_factor": 18.7, "classical_barrier_to_nonradiative_capture_eV": 1.1, "emission_peak_if_radiative_eV": 2.44, "emission_width_at_300_K_eV": 0.78}}, "ground_state": {"method": "r²SCAN", "program": "our DFT code", "energy_above_hull_meV_per_atom": 38, "magnetic_order": "none"}, "notes_on_the_results": {"notes": ["Aligned by the mean electrostatic potential, HSE06's valence-band top lies 0.90 eV below r²SCAN's, and its conduction-band bottom 0.18 eV above r²SCAN's, whose gap is 5.56 eV with the supercell's settings. Unless it is said below, a deep level stays put while those edges move, so its depth changes by that edge's shift.", "The level (0/−1) isn't given: a further hole may well be held like the one before it, but this method can't show how deeply. At the level (−1/−2) the hole is localised on a single O (one with 4 Mg neighbours). Its energy is taken from the orbital that it empties, in the distorted cell with that orbital filled, since r²SCAN would spread it out, and moves with the valence-band top from r²SCAN to HSE06. It isn't known whether the defect can turn positive.", "At a charge of −2, it has 4 O at 1.90 to 1.96 Å, where Si had 4 O at 1.64 to 1.70 Å. At a charge of −1 the defect has the localised hole. 64% of its orbital is on one O, with 25% on another O nearby. The first O's 4 bonds to Mg, of 1.89 to 1.95 Å, lengthen by between 0.07 and 0.12 Å.", "These energies put the crystal 11 meV per atom above its competing phases of other formulas, which is within the functional's error, so it is taken as level with them, which narrows the chemical potentials' range or fixes them.", "At a charge of −1 the defect can capture an electron from the conduction-band bottom, which frees 3.79 eV. The atoms then move, by 1.6 amu^½ Å in mass-weighted distance, and give 1.35 eV to phonons, so the emission peaks at 2.44 eV. Of that relaxation, 0.40 eV is the correction for the cell's size, mostly for the ions' polarisation beyond it. The motion and its forces are only those within the cell. By the forces that set off that motion, the phonons' mean energy is 72 meV, and so the Huang–Rhys factor is 19. That makes the band 0.74 eV wide at half its height in the cold, and 0.78 eV at 300 K. The two states' parabolas cross 1.1 eV up, which is the classical barrier to capture without light. Any error in HSE06's gap passes into these energies. Stiff modes rule the phonons' mean energy, so the Huang–Rhys factor is a lower bound. In our tests in GaN, this method's emission peaks were 0.15 to 0.9 eV too low.", "These further numbers aren't settled. A state at a charge of 0 isn't counted, since this method can't put a further, loosely held hole on the same footing as the trapped first one. If it is counted, then by r²SCAN's own states, at 0, −1 and −2, without the trapped one, (0/−1) lies 0.70 eV above the valence-band top. A carrier in a wide orbital is counted from its band edge there, and moves with it from r²SCAN to HSE06. The energy of so spread a hole depends on the cell. At its one k-point, the perfect crystal's highest filled level lies 0.02 eV below the valence-band top.", "By this method a hole also traps itself in the perfect crystal, by 1.04 eV, so no more than the rest of its depth binds it to the defect.", "These numbers aren't settled, and are only for information. With the Fermi level at the valence-band top, the formation energy came out at 4.83 eV or less at a charge of 0. A bound isn't a run's energy, but that of the next charge with a weakly bound carrier added.", "O₂ is taken as no richer than at 1000 K and 1 bar, and all else is at 0 K. With the Fermi level less than 2.67 eV below the conduction-band bottom its energy is below zero, so it would form until it had pushed the Fermi level back.", "Only the nearest neighbours are listed, so longer bonds may be left out. HSE06 often makes so wide a gap too narrow, by a few tenths of an eV or, in the widest, by over 2 eV, so levels may lie further from one edge or both than is given, and one just inside the true gap may be missed. The edges' error also passes into the formation energies of charged states, and of those with a shallow or localised carrier.", "The remaining notes are on the crystal's structure and ground state.", "The crystal lies 38 meV per atom above another structure of this formula, a measured one (COD 9014297) in space group Pnma."]}, "run_times": {"this_property": ["Our DFT code, r²SCAN single point (28 atoms, 32 k-points): 9 s on 4 vCPUs (Intel Xeon 6975P-C).", "Our DFT code, HSE06 single point (28 atoms, 32 k-points): 71 s on 16 vCPUs (AMD EPYC).", "Our DFT code, r²SCAN single point with band energies (28 atoms, 75 k-points, bands at 4 k-points): 12 s on 4 vCPUs (Intel Xeon 6975P-C).", "Our DFT code, r²SCAN DFPT Γ-point phonons, permittivity and Born charges with their ground state (28 atoms, 32 k-points, further k-points of its own for the field's response): 82 s on 4 vCPUs (AMD EPYC 9R05).", "pydefect, finite-size charge corrections, 11 runs: 2 to 4 s each on 4 vCPUs (Intel Xeon), summing to 25 s.", "Its runs, timed or not, include those on the perfect crystal, and any on an element, but not those behind its hull of competing phases."]}}